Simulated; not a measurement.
{"material": "C49-TiSi₂ on H-terminated diamond(001)", "family": "contacts to diamond", "design": {"semiconductor": "diamond", "face": "(001)", "contact": "C49-TiSi2", "termination": "H"}, "name": "C49-TiSi₂ on H-terminated diamond(001)", "semiconductor": "diamond", "semiconductor_face": "(001)", "contact": "C49-TiSi2", "contact_structure": "C49", "contact_space_group": "Cmcm", "spin": "none, so any magnetic order is left out", "terminating_element": "H", "segregated_element": null, "method": "Periodic cells of alternating semiconductor and contact, each with two interfaces and its own orientation of the contact, which takes the strain. The learned potential PET-MAD chose each cell's endings and arrangement. Our DFT code then relaxed all but the semiconductor's middle in r²SCAN (PAW, 480 eV). A barrier joins r²SCAN's Fermi level to the bulk's HSE06 band edges through the electrostatic potential in that middle, with spin–orbit coupling in the valence edge. It and the interface energy are means of the cell's two interfaces. The interface energy is against the bulk semiconductor and the strained contact, whose strain energy is the learned potential's, at the chemical potentials given, which are in the middle of any range that is left free, and against the pure element for any added atoms. That with no reservoir has each cell at the potentials that favour it least, of those that the two crystals allow. A relaxation has settled once its forces are under 0.12 eV/Å and the next step promises under 0.03 eV, or once they are under 0.35 eV/Å and two steps have gained under 0.03 eV.", "check_against_measurements": {"summary": "This method failed its comparison with measurements on such contacts. Against published hole barriers of 38 contacts on bare or terminated diamond, it was 0.62 eV off (root mean square), and 0.31 eV too high on average. The difference between two contacts or terminations was 0.66 eV off, which ties with the 0.67 eV of predicting none. Compounds and interface energies are unchecked. That comparison came before terminated faces were made to keep their order, and a rerun of most of those cases was no better. The calculated gap is 5.30 eV, against a measured 5.47 (as quoted by Baumann and Nemanich, Journal of Applied Physics 83, 2072, 1998). So these values are this method's, and aren't known to be a real contact's.", "properties": {}}, "notes": ["with one cell, the barrier is that of the arrangement found, and another search could give a different one", "every interface is clean and at 0 K; the search lets the outer 3 to 4 Å of each crystal mix, which for a reactive metal can take up most or all of the contact, as that may be only 11 Å thick", "the search is short and can miss the lowest arrangement, and the barriers have no image lowering or band bending", "the k-mesh is shifted to leave out the zone's centre, so states at a band's very edge aren't sampled; a negative barrier means that the Fermi level lies in the band, and its size is rough", "VASP supplied the band edges' small steps from the k-mesh to the true extrema, and the spin–orbit shift", "each face has one terminating atom for each of its outer atoms, and the search favoured arrangements that keep that layer on it under the contact"], "electron_barrier_eV": 4.38, "hole_barrier_eV": 0.91, "hse06_band_gap_eV": 5.3, "interface_energy_J_per_m2": 1.63, "interface_energy_with_no_reservoir_J_per_m2": 2.15, "values_are": "means over the cells", "cells_without_a_result": 0, "barrier_standard_error_eV": 0.14, "barrier_standard_error_is": "from the 0.14 eV by which such a contact's cells usually scatter", "chemical_potentials_against_the_elements_eV": {"C": 0.0, "Ti": -0.83, "Si": -0.41}, "cells": [{"contact_face": "(010)", "contact_strains_percent": [1.0, -0.1], "area_angstrom2": 25.4, "formula": "C84H8Si20Ti12", "electron_barrier_eV": 4.38, "hole_barrier_eV": 0.91, "interface_energy_J_per_m2": 1.63, "k_mesh": [6, 6, 1], "largest_force_eV_per_angstrom": 0.203, "relaxation_settled": true, "thickest_mixed_layer_angstrom": 0.0, "contact_atoms": 32, "contact_atoms_over_3.6_angstrom_from_the_semiconductors": 32, "structure_from_the_learned_potential": {"lattice_angstrom": [[5.035, 0.0, 0.0], [0.0, 5.035, 0.0], [-1.263, 1.255, 41.037]], "species": ["Ti", "Ti", "Si", "Si", "Si", "Si", "Ti", "Ti", "H", "H", "H", "H", "C", "C", "C", "C", "C", "C", "C", "C", "C", "C", "C", "C", "C", "C", "C", "C", "C", "C", "C", "C", "C", "C", "C", "C", "C", "C", "C", "C", "C", "C", "C", "C", "C", "C", "C", "C", "C", "C", "C", "C", "C", "C", "C", "C", "C", "C", "C", "C", "C", "C", "C", "C", "C", "C", "C", "C", "C", "C", "C", "C", "C", "C", "C", "C", "C", "C", "C", "C", "C", "C", "C", "C", "C", "C", "C", "C", "C", "C", "C", "C", "C", "C", "C", "C", "H", "H", "H", "H", "Ti", "Ti", "Si", "Si", "Si", "Si", "Ti", "Ti", "Si", "Si", "Si", "Si", "Ti", "Ti", "Si", "Si", "Si", "Si", "Ti", "Ti", "Si", "Si", "Si", "Si"], "cartesian_positions_angstrom": [[2.521, 2.523, -15.155], [5.037, 0.006, -15.153], [5.038, 2.526, -14.452], [2.518, 0.006, -14.452], [3.766, 1.276, -12.739], [1.275, 3.779, -12.731], [1.247, 1.26, -12.556], [3.794, 3.793, -12.555], [3.791, 3.773, -9.84], [1.243, 1.256, -9.843], [1.242, 3.775, -9.822], [3.789, 1.258, -9.822], [0.811, 3.775, -8.821], [4.23, 3.777, -8.823], [0.804, 1.255, -8.825], [4.223, 1.254, -8.822], [1.165, 2.515, -8.019], [3.87, -0.001, -8.011], [3.869, 2.515, -8.02], [1.165, -0.002, -8.014], [2.516, -0.002, -7.202], [2.517, 2.518, -7.21], [0.001, 0.0, -7.022], [5.034, 2.518, -7.03], [2.516, 1.262, -6.281], [2.518, 3.773, -6.28], [5.035, 1.261, -6.176], [-0.0, 3.774, -6.175], [3.761, 1.258, -5.34], [3.761, 3.778, -5.336], [1.274, 3.777, -5.337], [1.272, 1.256, -5.338], [1.272, -0.0, -4.448], [3.763, 0.001, -4.448], [3.763, 2.516, -4.45], [1.272, 2.516, -4.45], [2.518, 2.518, -3.561], [2.518, 0.0, -3.561], [0.0, 2.518, -3.561], [0.0, 0.0, -3.561], [2.518, 3.777, -2.67], [2.518, 1.259, -2.67], [0.0, 3.777, -2.67], [0.0, 1.259, -2.67], [3.777, 1.259, -1.78], [3.777, 3.777, -1.78], [1.259, 1.259, -1.78], [1.259, 3.777, -1.78], [3.777, 2.518, -0.89], [3.777, 5.036, -0.89], [1.259, 2.518, -0.89], [1.259, 5.036, -0.89], [0.0, 0.0, 0.0], [0.0, 2.518, 0.0], [2.518, 0.0, 0.0], [2.518, 2.518, 0.0], [0.0, 1.259, 0.89], [0.0, 3.777, 0.89], [2.518, 1.259, 0.89], [2.518, 3.777, 0.89], [1.259, 3.777, 1.78], [1.259, 1.259, 1.78], [3.777, 3.777, 1.78], [3.777, 1.259, 1.78], [1.259, 0.0, 2.67], [1.259, 2.518, 2.67], [3.777, 0.0, 2.67], [3.777, 2.518, 2.67], [2.518, 2.518, 3.561], [2.518, 0.0, 3.561], [5.036, 2.518, 3.561], [5.036, 0.0, 3.561], [2.514, 3.79, 4.45], [-0.002, 3.79, 4.45], [-0.0, 1.246, 4.449], [2.516, 1.246, 4.449], [3.774, 3.792, 5.338], [3.776, 1.241, 5.336], [1.256, 3.789, 5.339], [1.258, 1.243, 5.338], [3.773, 2.517, 6.172], [1.256, 2.514, 6.173], [3.774, 5.036, 6.282], [1.256, 5.034, 6.282], [-0.003, 2.522, 7.023], [2.514, 2.514, 7.025], [5.032, 0.001, 7.208], [2.516, 5.03, 7.209], [5.026, 3.683, 8.017], [2.512, 1.35, 8.014], [5.032, 1.357, 8.014], [2.513, 3.677, 8.017], [3.771, 1.71, 8.826], [3.771, 3.324, 8.822], [1.255, 1.705, 8.82], [1.252, 3.319, 8.825], [3.772, 3.763, 9.82], [1.259, 1.269, 9.818], [3.772, 1.278, 9.847], [1.258, 3.752, 9.845], [3.781, 1.272, 12.573], [1.253, 3.765, 12.572], [3.771, 3.79, 12.765], [1.264, 1.249, 12.763], [5.034, 0.002, 14.477], [2.516, 2.519, 14.477], [5.032, 2.518, 15.17], [2.514, -0.0, 15.171], [1.257, 3.777, 17.129], [3.775, 1.26, 17.129], [3.775, 3.779, 17.154], [1.258, 1.261, 17.154], [2.516, 2.518, 19.133], [5.034, 0.0, 19.133], [2.515, 0.001, 19.738], [5.033, 2.519, 19.739], [1.257, 3.778, 21.326], [3.774, 1.261, 21.325], [1.256, 1.26, 21.922], [3.774, 3.778, 21.922], [5.035, 0.002, 23.902], [2.517, 2.521, 23.902], [2.518, 0.004, 23.926], [5.035, 2.521, 23.926]]}, "structure_relaxed_in_r2scan": {"lattice_angstrom": [[5.035, 0.0, 0.0], [0.0, 5.035, 0.0], [-1.264, 1.254, 41.115]], "species": ["Ti", "Ti", "Si", "Si", "Si", "Si", "Ti", "Ti", "H", "H", "H", "H", "C", "C", "C", "C", "C", "C", "C", "C", "C", "C", "C", "C", "C", "C", "C", "C", "C", "C", "C", "C", "C", "C", "C", "C", "C", "C", "C", "C", "C", "C", "C", "C", "C", "C", "C", "C", "C", "C", "C", "C", "C", "C", "C", "C", "C", "C", "C", "C", "C", "C", "C", "C", "C", "C", "C", "C", "C", "C", "C", "C", "C", "C", "C", "C", "C", "C", "C", "C", "C", "C", "C", "C", "C", "C", "C", "C", "C", "C", "C", "C", "C", "C", "C", "C", "H", "H", "H", "H", "Ti", "Ti", "Si", "Si", "Si", "Si", "Ti", "Ti", "Si", "Si", "Si", "Si", "Ti", "Ti", "Si", "Si", "Si", "Si", "Ti", "Ti", "Si", "Si", "Si", "Si"], "cartesian_positions_angstrom": [[2.521, 2.524, -15.203], [5.038, 0.008, -15.206], [5.039, 2.525, -14.479], [2.519, 0.005, -14.477], [3.788, 1.255, -12.714], [1.252, 3.792, -12.705], [1.272, 1.276, -12.578], [3.768, 3.772, -12.578], [3.787, 3.777, -9.844], [1.249, 1.259, -9.838], [1.243, 3.776, -9.839], [3.795, 1.258, -9.834], [0.814, 3.775, -8.835], [4.228, 3.776, -8.834], [0.808, 1.26, -8.829], [4.223, 1.259, -8.829], [1.171, 2.519, -8.021], [3.866, -0.002, -8.022], [3.867, 2.518, -8.02], [1.169, -0.002, -8.022], [2.517, 0.002, -7.215], [2.519, 2.518, -7.213], [-0.001, -0.001, -7.028], [5.037, 2.515, -7.027], [2.517, 1.26, -6.286], [2.518, 3.778, -6.289], [5.034, 1.257, -6.177], [-0.0, 3.776, -6.178], [3.764, 1.26, -5.341], [3.763, 3.778, -5.344], [1.272, 3.777, -5.344], [1.27, 1.26, -5.341], [1.273, -0.0, -4.452], [3.763, -0.0, -4.452], [3.762, 2.52, -4.452], [1.273, 2.519, -4.452], [2.518, 2.518, -3.561], [2.518, 0.0, -3.561], [0.0, 2.518, -3.561], [0.0, 0.0, -3.561], [2.518, 3.777, -2.67], [2.518, 1.259, -2.67], [0.0, 3.777, -2.67], [0.0, 1.259, -2.67], [3.777, 1.259, -1.78], [3.777, 3.777, -1.78], [1.259, 1.259, -1.78], [1.259, 3.777, -1.78], [3.777, 2.518, -0.89], [3.777, 5.036, -0.89], [1.259, 2.518, -0.89], [1.259, 5.036, -0.89], [0.0, 0.0, 0.0], [0.0, 2.518, 0.0], [2.518, 0.0, 0.0], [2.518, 2.518, 0.0], [0.0, 1.259, 0.89], [0.0, 3.777, 0.89], [2.518, 1.259, 0.89], [2.518, 3.777, 0.89], [1.259, 3.777, 1.78], [1.259, 1.259, 1.78], [3.777, 3.777, 1.78], [3.777, 1.259, 1.78], [1.259, 0.0, 2.67], [1.259, 2.518, 2.67], [3.777, 0.0, 2.67], [3.777, 2.518, 2.67], [2.518, 2.518, 3.561], [2.518, 0.0, 3.561], [5.036, 2.518, 3.561], [5.036, 0.0, 3.561], [2.516, 3.791, 4.452], [0.001, 3.79, 4.452], [0.001, 1.245, 4.452], [2.518, 1.245, 4.452], [3.776, 3.786, 5.342], [3.777, 1.242, 5.34], [1.259, 3.786, 5.343], [1.259, 1.244, 5.344], [3.776, 2.513, 6.176], [1.258, 2.515, 6.179], [3.776, 5.034, 6.285], [1.261, 5.031, 6.287], [-0.002, 2.514, 7.028], [2.517, 2.518, 7.028], [5.034, -0.002, 7.211], [2.52, 5.032, 7.213], [5.037, 3.686, 8.019], [2.515, 1.346, 8.018], [5.036, 1.345, 8.021], [2.515, 3.686, 8.023], [3.775, 1.705, 8.829], [3.777, 3.326, 8.826], [1.258, 1.704, 8.829], [1.256, 3.323, 8.832], [3.778, 3.755, 9.83], [1.259, 1.276, 9.834], [3.774, 1.262, 9.838], [1.256, 3.768, 9.841], [3.765, 1.253, 12.578], [1.262, 3.784, 12.578], [3.779, 3.772, 12.715], [1.249, 1.264, 12.712], [5.032, 0.002, 14.478], [2.514, 2.519, 14.48], [5.032, 2.52, 15.2], [2.515, 0.002, 15.197], [1.256, 3.779, 17.153], [3.773, 1.261, 17.153], [3.774, 3.779, 17.173], [1.255, 1.261, 17.173], [2.514, 2.52, 19.185], [5.032, 0.002, 19.186], [2.515, 0.002, 19.749], [5.032, 2.519, 19.748], [1.255, 3.779, 21.352], [3.774, 1.261, 21.353], [1.256, 1.261, 21.917], [3.773, 3.779, 21.918], [5.032, 0.003, 23.933], [2.515, 2.52, 23.933], [2.515, 0.002, 23.952], [5.033, 2.521, 23.952]]}}], "notes_on_the_results": {"notes": ["the search could add or remove atoms at the chemical potentials given, as if from a reservoir, and the interface energy includes what that gained; had the two crystals been their only source, with pure elements left over, the same cells would give 2.15 J/m², or less if those elements reacted in turn"]}, "run_times": ["structure search with the learned potential PET-MAD (124 atoms): 965 s on 16 vCPUs (AMD EPYC).", "r²SCAN relaxation in our DFT code (124 atoms): 145 s on 16 vCPUs (AMD EPYC).", "r²SCAN single point in our DFT code (124 atoms): 165 s on 16 vCPUs (AMD EPYC)."]}